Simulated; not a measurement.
{"formula": "Sr5Au2In", "space_group": "I4/mcm", "property": "plasma frequency and Fermi velocity", "method": {"name": "r²SCAN", "program": "The DFT code and BoltzTraP2 26.3.1", "known_error": "In our tests on 28 metals, its plasma frequencies missed the measured ones by 13% in the median and were mostly too high, most of all in the magnets Fe and FeSn, at 1.7 and 2.6 times the measured."}, "notes": ["BoltzTraP2 interpolated the bands from 301 irreducible k-points. The sums over the Fermi surface are at 300 K, without spin–orbit coupling. The plasma frequency is Drude's, unscreened. All electrons are taken to have one mean free path λ, which isn't calculated. Correlations that make electrons heavier are left out."], "structure": {"cell": {"a": 8.507, "c": 15.589}, "sites": [["Sr", "4c", 0, 0, 0], ["Sr", "16l", 0.1701, 0.6701, 0.1391], ["Au", "8h", 0.376, 0.876, 0], ["In", "4a", 0, 0, 0.25]], "relaxed_in": "r²SCAN", "starting_structure": "a calculated one from the Alexandria database"}, "values": {"plasma_frequency_eV": 2.18, "rms_fermi_velocity_1e5_m_per_s": 3.26, "resistivity_times_mean_free_path_1e-16_ohm_m2": 36.2, "lowest_plasma_frequency_eV": 1.97, "highest_plasma_frequency_eV": 2.28, "resistivity_times_mean_free_path_along_best_axis_1e-16_ohm_m2": 33.4, "resistivity_times_mean_free_path_along_worst_axis_1e-16_ohm_m2": 43.7}, "ground_state": {"method": "r²SCAN", "program": "dft", "energy_above_hull_meV_per_atom": 0, "magnetic_order": "none"}, "notes_on_the_results": {"notes": ["The plasma frequency is 2.28 eV in the ab plane and 1.97 along c, with a root mean square of 2.18. On their own k-mesh, these sums have 0.60 states per eV and atom at the Fermi level.", "The resistivity times λ is 33.4 × 10⁻¹⁶ Ω m² in the ab plane and 43.7 along c, with a harmonic mean of 36.2."]}, "run_times": {"this_property": ["r²SCAN single point with band energies, 7 runs (16 atoms, 75 k-points): from 10 s (bands at 20 k-points) to 50 s (bands at 320 k-points) on 16 vCPUs (AMD EPYC), summing to 3.7 min.", "BoltzTraP2, band interpolation and Boltzmann transport, 4 runs (16 atoms): from 3 s (8 bands, 20 irreducible k-points) to 4 s (10 bands, 301 irreducible k-points) on 4 vCPUs (AMD EPYC), summing to 13 s.", "Together these used 61 vCPU-minutes."]}}